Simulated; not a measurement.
{"formula": "Sr3LaMg4", "space_group": "P4/mmm", "property": "plasma frequency and Fermi velocity", "method": {"name": "r²SCAN", "program": "The DFT code and BoltzTraP2 26.3.1", "known_error": "In our tests on 28 metals, its plasma frequencies missed the measured ones by 13% in the median and were mostly too high, most of all in the magnets Fe and FeSn, at 1.7 and 2.6 times the measured."}, "notes": ["BoltzTraP2 interpolated the bands from 84 irreducible k-points. The sums over the Fermi surface are at 300 K, without spin–orbit coupling. The plasma frequency is Drude's, unscreened. All electrons are taken to have one mean free path λ, which isn't calculated. Correlations that make electrons heavier are left out.", "These are the figures of the magnetic order that is given, and can change much with that order."], "caution": "The crystal's structure or ground state is in some doubt; see the notes after the results.", "structure": {"cell": {"a": 4.142, "c": 16.576}, "sites": [["Sr", "1a", 0, 0, 0], ["Sr", "2g", 0, 0, 0.2565], ["La", "1b", 0, 0, 0.5], ["Mg", "2h", 0.5, 0.5, 0.1265], ["Mg", "2h", 0.5, 0.5, 0.3875]], "relaxed_in": "r²SCAN", "starting_structure": "a calculated one from the Alexandria database"}, "values": {"plasma_frequency_eV": 3.01, "rms_fermi_velocity_1e5_m_per_s": 3.77, "resistivity_times_mean_free_path_1e-16_ohm_m2": 22.6, "lowest_plasma_frequency_eV": 2.19, "highest_plasma_frequency_eV": 3.35, "resistivity_times_mean_free_path_along_best_axis_1e-16_ohm_m2": 19.0, "resistivity_times_mean_free_path_along_worst_axis_1e-16_ohm_m2": 36.9, "spin_polarisation_of_current_percent": -15}, "ground_state": {"method": "r²SCAN", "program": "dft", "energy_above_hull_meV_per_atom": 39, "magnetic_order": "ferromagnetic", "kind_of_order_is_decided_in_this_method": false}, "notes_on_the_results": {"notes": ["The plasma frequency is 3.35 eV in the ab plane and 2.19 along c, with a root mean square of 3.01.", "The resistivity times λ is 19.0 × 10⁻¹⁶ Ω m² in the ab plane and 36.9 along c, with a harmonic mean of 22.6.", "The mean plasma frequency is 1.96 eV for the majority spin and 2.28 eV for the minority spin, which add in squares. In these sums the two spins have 0.45 and 0.42 states per eV and atom, with root-mean-square velocities of 3.40 and 4.13 × 10⁵ m/s. With one relaxation time, the current's spin polarisation is 15%, in favour of the minority spin.", "The remaining notes are on the crystal's structure and ground state.", "The magnetic order is undecided, since the lowest states are too close to rank with confidence. DFT often gives a metal weak moments that the real one lacks, so this one's may not be real."]}, "run_times": {"this_property": ["r²SCAN single point with band energies, 3 runs (8 atoms, 288 k-points, spin-polarised): from 15 s (bands at 40 k-points) to 28 s (bands at 320 k-points) on 16 vCPUs (AMD EPYC), summing to 63 s.", "BoltzTraP2, band interpolation and Boltzmann transport, 2 runs (8 atoms, 16 bands): 4 s (40 irreducible k-points) and 5 s (84 irreducible k-points) on 4 vCPUs (AMD EPYC).", "Together these used 17 vCPU-minutes."]}}